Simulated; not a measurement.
{"formula": "CsBeSbTe3", "space_group": "P2_1/m", "property": "orbital make-up of the electronic states", "method": {"name": "r²SCAN+rVV10, with Löwdin's projections of the states", "program": "our DFT code", "known_error": "In our tests on 61 crystals, our DFT code and VASP agreed within 0.05 eV on a centre and 1 point on a share nine times in ten, but another choice of orbitals often changes a share by 10 to 60% of itself, and typically moves a centre by 0.1 eV, or by 0.3 for an early metal's d and 0.7 for a metal's p."}, "notes": ["Our DFT code projects the states on free atoms' orbitals, made orthogonal by Löwdin's method, and our own script averages over energy, so counts and shares are approximate.", "A shell's centre is the mean energy of the middle 80% of its filled states, over all its element's atoms, and its marks are the means around their 10% and 90% points. Its count includes its share of the bonds, so a formally empty shell has one too.", "Energies are from the valence-band top, and states are counted down to −17 eV. A shell may have gaps between its marks, so its centre is a mean and needn't be a level. Weight in a distant band can pull a mark far out, and the centre too.", "The shares of the highest filled and the lowest empty state are means over any states that are degenerate with them. Those within 0.3 eV can differ, since a flatter band nearby can outweigh that state.", "The rest of the states lies in shells that aren't named, such as most elements' outer s, or in no orbital, as between the atoms. Most metals' empty p shells aren't projected on, so their neighbours' counts and shares take in part of that weight.", "The empty d shell of Cs isn't projected on, so the other atoms' shares take in part of that weight.", "These states are calculated without spin–orbit coupling, which would split Cs 5p, Sb 5p and Te 5p.", "The remaining notes are on the crystal's structure and ground state.", "The gap in r²SCAN+rVV10 is typically 20 to 30% too narrow, by our tests.", "With spin–orbit coupling a gap in r²SCAN+rVV10 is usually too narrow, so it needn't be nearer the real one than the gap without."], "structure": {"cell": {"a": 10.358, "b": 4.27, "c": 10.518, "beta": 111.38}, "sites": [["Cs", "2e", 0.247, 0.25, 0.2049], ["Be", "2e", 0.6059, 0.25, 0.0766], ["Sb", "2e", 0.1277, 0.25, 0.6662], ["Te", "2e", 0.462, 0.25, 0.8277], ["Te", "2e", 0.831, 0.25, 0.5284], ["Te", "2e", 0.8567, 0.25, 0.1239]], "relaxed_in": "r²SCAN+rVV10", "starting_structure": "a calculated one from the Alexandria database"}, "values": {"filled_shells": {"Cs 5p": {"electrons_per_atom": 6.0, "centre_eV": -8.98, "lower_mark_eV": -9.3, "upper_mark_eV": -8.8}, "Sb 5s": {"electrons_per_atom": 1.9, "centre_eV": -8.38, "lower_mark_eV": -12.2, "upper_mark_eV": -0.8}, "Sb 5p": {"electrons_per_atom": 2.6, "centre_eV": null, "lower_mark_eV": null, "upper_mark_eV": -2.0}, "Te 5s": {"electrons_per_atom": 1.7, "centre_eV": -10.78, "lower_mark_eV": -12.0, "upper_mark_eV": -6.9}, "Te 5p": {"electrons_per_atom": 4.5, "centre_eV": -2.23, "lower_mark_eV": -4.8, "upper_mark_eV": -0.7}}, "shares_within_0.3_eV_of_the_valence_band_top_percent": {"Te 5p": 77, "Sb 5s": 14, "Sb 5p": 2, "the rest": 6}, "shares_within_0.3_eV_of_the_conduction_band_bottom_percent": {"Sb 5p": 46, "Te 5p": 23, "Te 5s": 6, "Sb 5s": 1, "the rest": 24}, "shares_of_the_highest_filled_state_percent": {"Te 5p": 79, "Sb 5s": 14, "Sb 5p": 1, "the rest": 6}, "shares_of_the_lowest_empty_state_percent": {"Sb 5p": 42, "Te 5p": 21, "Te 5s": 9, "Sb 5s": 1, "the rest": 26}}, "ground_state": {"method": "r²SCAN+rVV10", "program": "our DFT code", "energy_above_hull_meV_per_atom": 37, "magnetic_order": "none"}, "notes_on_the_results": {"notes": ["Part of Sb 5p lies far down, among the s bands, which pull its lower mark down to −9.2 eV, and can pull its centre too, which comes out at −3.82 eV, so neither is given as a value.", "The highest energy at which Cs 5p holds most of the states is −8.73 eV, with no empty range between that and the next filled states."]}, "run_times": {"this_property": ["Our DFT code, r²SCAN+rVV10 single point with density of states (12 atoms, 54 k-points, 468-point k-mesh for the density of states): 59 s on 16 vCPUs (Intel Xeon)."]}}